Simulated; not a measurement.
{"material": "amorphous SiO₂/largely crystalline HfO₂ with an oxide layer of Li", "family": "dipole layers between amorphous silica and largely crystalline hafnia", "design": {"dopant": "Li", "codopant": null, "share": 50}, "added_cations_1e14_per_cm2": {"Li": 7.26}, "method": "Learned potentials made this structure. NEP89 quenched the two films, and PET-MAD relaxed them, and then, with every mass set to 25 u, melted the middle of the stack at 5000 K, held it at 3200 K for 4.5 ps, cooled it to 1400 K in 9 ps and then to 100 K, and relaxed it. r²SCAN at 500 eV (PAW, Γ point, dipole correction) then relaxed it for up to 12 steps, towards 0.12 eV/Å. Atoms tagged 0 stayed where the potentials put them, and those tagged 2 moved as one body. The undoped stacks' and crystalline oxides' values were calculated beforehand in the DFT code, with the same PAW files. A threshold shift is the vacuum step of a blank, which is the same stack with a layer of HfO₂, less this stack's.", "check_against_measurements": "This method missed its check: for six elements, differences between mean shifts were 0.32 V off, where 0.25 was allowed and predicting no change gives 0.44. That supports a large change's direction, and not its size. The other quantities are unchecked. No measured shift was compared for Li.", "limits": "There is no silicon channel, gate metal or fixed charge, and the layer was put at the interface by hand. The potentials have no explicit long-range electrostatics. PET-MAD's energies favour large dipoles more than r²SCAN's do, so it probably exaggerates differences between layers. The slab's free faces can set its gap. The melt's height is fixed by an assumed volume for each oxide, which the added thickness mostly repeats.", "note": "This is one small glass. Its step scatters from glass to glass by 0.6 to 1.2 V, depending on the layer, so only the mean of many is a prediction. A state's shares are as the DFT code divides it among the atoms, and another division would give other shares.", "zero_of_the_shifts": "The blank only adds HfO₂ to HfO₂, which should shift nothing, yet its vacuum step lies 0.26 ± 0.05 V from that of the stack with no layer, for an unknown cause. So the zero of these shifts is unsure by about that much, and those from the blank were mostly more negative than the measured ones.", "threshold_shift_of_all_cells_V": {"mean": -0.852, "standard_error": 0.079, "cells": 126, "mean_from_the_stack_with_no_layer": -0.586}, "r2SCAN": {"vacuum_step_hafnia_less_silica_eV": -1.49, "slab_gap_eV": 3.878, "highest_filled_state_shares": {"Si": 0.05, "O": 0.93, "Hf": 0.0, "Li": 0.02}, "lowest_empty_state_shares": {"Si": 0.0, "O": 0.39, "Hf": 0.61, "Li": 0.0}, "threshold_shift_V": 0.117, "largest_force_left_eV_per_angstrom": 0.092, "dopants": {"Li": {"effective_coordination_number": 3.28, "oxygen_bond_angstrom": 1.98, "share_of_its_oxygens_on_Si": 0.43, "share_of_its_oxygens_on_Hf": 0.81}}, "Si_O_Si_bridges": 43, "oxygens_on_one_Si": 10, "O_O_bonds": 0}, "structure_from_the_learned_potentials": {"cell_angstrom": [10.5, 10.5, 27.0], "elements": "Si Si Si O Si O Si O O O O Si Si Si Si O O Si O Si Si O O Si O Si O O Si O O Si O Si O Si Si O Si Si Si O O O O O O O O Si O O O O Si O O O O O O O O O O O O O O O O O O Hf Hf O O O O O O O O O Hf O O O O O O O O Hf O O O Hf O Hf O O Hf O Hf Hf Hf O O O Hf O O Hf Hf O O Hf O O Hf Hf O O O Hf Hf O O Hf Hf O Hf O O O O Hf Hf O O Hf O O O Li Li Li Li Li Li O Li O O Li", "tags": "101111000111011101011101101001101000010001110000010101001001000001010111211112112111222122212111221211221122222222112222112121111211212112121221111111111111", "positions_angstrom": [[5.369, 7.705, 10.914], [4.583, 10.281, 6.033], [9.216, 6.832, 14.3], [9.629, 1.138, 14.169], [9.446, 10.385, 10.919], [8.578, 3.909, 9.911], [7.96, 3.932, 8.418], [3.571, 0.845, 5.275], [2.392, 4.998, 7.537], [4.72, 0.052, 16.379], [5.773, 7.04, 9.504], [8.077, 6.684, 11.558], [2.43, 1.911, 5.792], [2.706, 10.01, 13.891], [4.999, 2.759, 10.476], [2.741, 10.237, 12.252], [4.439, 0.126, 7.636], [3.399, 5.53, 11.121], [9.932, 1.533, 7.291], [7.852, 3.705, 11.321], [10.077, 1.98, 12.83], [4.444, 6.681, 11.755], [4.771, 2.489, 8.813], [3.742, 0.041, 11.038], [4.241, 4.11, 10.871], [3.667, 1.329, 8.437], [3.122, 6.172, 9.637], [2.744, 3.464, 5.364], [8.448, 7.494, 6.59], [9.163, 7.049, 12.654], [2.43, 0.973, 14.582], [3.612, 7.319, 6.32], [2.26, 5.304, 12.15], [7.721, 10.218, 5.851], [0.664, 5.128, 5.671], [2.115, 6.365, 8.368], [6.062, 6.389, 8.058], [8.833, 3.01, 12.416], [2.249, 4.91, 5.912], [8.604, 1.15, 8.145], [9.87, 1.815, 5.687], [2.99, 0.509, 9.677], [10.099, 9.039, 10.209], [8.742, 6.786, 10.107], [9.361, 3.34, 5.35], [0.924, 1.578, 5.222], [7.606, 2.42, 7.96], [9.434, 7.773, 7.867], [8.337, 8.736, 5.549], [9.931, 7.624, 9.376], [4.711, 6.505, 7.198], [6.536, 2.874, 10.95], [7.852, 10.403, 7.464], [10.482, 0.976, 11.613], [9.651, 4.77, 6.093], [9.295, 4.494, 7.666], [0.745, 6.709, 9.192], [6.132, 10.405, 5.506], [3.072, 6.178, 5.264], [7.475, 5.19, 11.859], [4.128, 8.732, 5.734], [7.008, 7.414, 7.283], [8.808, 6.131, 5.759], [6.715, 4.896, 8.048], [2.352, 7.602, 7.329], [4.769, 9.241, 10.89], [8.712, 0.802, 5.108], [4.587, 1.413, 11.356], [2.51, 1.845, 7.419], [8.819, 0.764, 9.691], [6.787, 7.683, 11.745], [0.733, 2.855, 13.52], [8.692, 1.724, 21.819], [3.455, 6.816, 17.631], [8.932, 0.029, 17.697], [6.626, 8.787, 14.302], [6.601, 1.048, 14.241], [8.662, 3.474, 19.864], [2.008, 3.643, 15.763], [7.507, 5.054, 17.544], [1.008, 8.71, 21.892], [7.478, 10.326, 16.356], [4.66, 7.007, 15.97], [2.186, 5.115, 17.861], [4.817, 5.212, 20.349], [8.696, 8.716, 21.828], [8.66, 10.463, 19.872], [4.652, 5.141, 18.167], [5.937, 3.465, 20.052], [3.447, 1.716, 21.831], [8.665, 6.974, 19.863], [4.573, 1.811, 18.273], [0.692, 6.968, 20.063], [3.308, 3.384, 17.521], [10.435, 0.071, 16.334], [10.022, 5.146, 18.222], [3.448, 8.707, 21.819], [7.406, 6.965, 21.445], [2.117, 1.625, 17.295], [10.072, 5.22, 20.35], [9.973, 6.895, 16.46], [9.375, 8.462, 14.71], [7.401, 3.469, 21.445], [3.413, 6.945, 19.871], [8.529, 6.806, 17.813], [3.304, 0.034, 17.822], [10.072, 8.715, 20.362], [3.407, 10.469, 19.874], [3.408, 3.456, 19.865], [3.446, 5.203, 21.825], [10.073, 1.717, 20.357], [1.006, 1.718, 21.887], [1.003, 5.218, 21.883], [7.404, 10.467, 21.453], [8.155, 10.107, 14.161], [2.0, 6.87, 16.073], [0.685, 3.467, 20.066], [2.157, 10.463, 21.462], [6.257, 8.713, 21.876], [0.686, 10.465, 20.079], [8.818, 3.493, 17.75], [5.658, 8.752, 16.07], [6.251, 5.216, 21.874], [7.025, 7.765, 17.116], [8.693, 5.224, 21.816], [0.763, 5.231, 16.398], [5.958, 1.577, 16.041], [7.265, 2.331, 17.326], [7.826, 6.104, 14.732], [2.156, 6.959, 21.456], [0.633, 8.585, 16.11], [4.538, 8.653, 18.171], [4.816, 1.717, 20.354], [1.54, 8.998, 14.371], [6.254, 1.722, 21.878], [9.802, 1.746, 18.283], [9.671, 8.734, 18.186], [4.824, 8.711, 20.352], [0.829, 1.886, 15.507], [5.932, 10.466, 20.068], [9.921, 3.474, 16.061], [2.156, 3.463, 21.453], [5.938, 6.962, 20.054], [4.662, 3.11, 15.954], [10.414, 5.681, 14.406], [8.94, 4.329, 14.482], [6.466, 7.028, 13.671], [5.502, 10.1, 13.382], [3.141, 7.458, 14.567], [6.384, 5.923, 16.229], [3.294, 2.897, 14.492], [8.423, 10.059, 12.14], [0.956, 4.741, 13.129], [4.08, 9.247, 14.26], [2.046, 9.037, 17.463], [6.096, 3.874, 18.059]]}, "structure_after_r2SCAN": {"cell_angstrom": [10.5, 10.5, 27.0], "elements": "Si Si Si O Si O Si O O O O Si Si Si Si O O Si O Si Si O O Si O Si O O Si O O Si O Si O Si Si O Si Si Si O O O O O O O O Si O O O O Si O O O O O O O O O O O O O O O O O O Hf Hf O O O O O O O O O Hf O O O O O O O O Hf O O O Hf O Hf O O Hf O Hf Hf Hf O O O Hf O O Hf Hf O O Hf O O Hf Hf O O O Hf Hf O O Hf Hf O Hf O O O O Hf Hf O O Hf O O O Li Li Li Li Li Li O Li O O Li", "tags": "101111000111011101011101101001101000010001110000010101001001000001010111211112112111222122212111221211221122222222112222112121111211212112121221111111111111", "positions_angstrom": [[5.395, 7.723, 10.899], [4.583, 10.281, 6.033], [9.28, 6.814, 14.231], [9.676, 1.118, 14.094], [9.478, 10.363, 10.871], [8.587, 3.899, 9.903], [7.96, 3.932, 8.418], [3.571, 0.845, 5.275], [2.392, 4.998, 7.537], [4.782, 0.035, 16.233], [5.778, 7.036, 9.5], [8.09, 6.67, 11.523], [2.43, 1.911, 5.792], [2.755, 9.98, 13.808], [5.012, 2.768, 10.465], [2.733, 10.212, 12.179], [4.439, 0.126, 7.636], [3.438, 5.55, 11.101], [9.932, 1.533, 7.291], [7.864, 3.694, 11.31], [10.12, 1.958, 12.757], [4.46, 6.713, 11.74], [4.771, 2.489, 8.813], [3.757, 0.046, 11.004], [4.3, 4.15, 10.84], [3.667, 1.329, 8.437], [3.135, 6.195, 9.627], [2.744, 3.464, 5.364], [8.448, 7.494, 6.59], [9.201, 7.037, 12.587], [2.501, 0.941, 14.506], [3.612, 7.319, 6.32], [2.322, 5.307, 12.147], [7.721, 10.218, 5.851], [0.664, 5.128, 5.671], [2.115, 6.365, 8.368], [6.062, 6.389, 8.058], [8.872, 3.002, 12.385], [2.249, 4.91, 5.912], [8.604, 1.15, 8.145], [9.87, 1.815, 5.687], [2.988, 0.498, 9.656], [10.129, 9.019, 10.175], [8.737, 6.76, 10.066], [9.361, 3.34, 5.35], [0.924, 1.578, 5.222], [7.606, 2.42, 7.96], [9.434, 7.773, 7.867], [8.337, 8.736, 5.549], [9.935, 7.604, 9.363], [4.711, 6.505, 7.198], [6.548, 2.856, 10.954], [7.852, 10.403, 7.464], [10.518, 0.954, 11.544], [9.651, 4.77, 6.093], [9.295, 4.494, 7.666], [0.742, 6.678, 9.183], [6.132, 10.405, 5.506], [3.072, 6.178, 5.264], [7.484, 5.179, 11.842], [4.128, 8.732, 5.734], [7.008, 7.414, 7.283], [8.808, 6.131, 5.759], [6.715, 4.896, 8.048], [2.352, 7.602, 7.329], [4.815, 9.266, 10.865], [8.712, 0.802, 5.108], [4.57, 1.433, 11.338], [2.51, 1.845, 7.419], [8.823, 0.754, 9.678], [6.812, 7.674, 11.718], [0.807, 2.812, 13.409], [8.787, 1.707, 21.658], [3.533, 6.8, 17.478], [9.029, 0.003, 17.552], [6.69, 8.757, 14.209], [6.639, 1.015, 14.097], [8.757, 3.458, 19.703], [2.084, 3.606, 15.643], [7.585, 5.054, 17.444], [1.103, 8.693, 21.731], [7.545, 10.349, 16.239], [4.744, 6.975, 15.825], [2.276, 5.093, 17.718], [4.912, 5.195, 20.188], [8.791, 8.699, 21.667], [8.754, 10.446, 19.711], [4.746, 5.129, 18.004], [6.032, 3.448, 19.891], [3.542, 1.7, 21.67], [8.76, 6.957, 19.702], [4.67, 1.796, 18.111], [0.787, 6.951, 19.902], [3.393, 3.366, 17.366], [10.533, 0.045, 16.215], [10.115, 5.123, 18.068], [3.543, 8.69, 21.658], [7.501, 6.948, 21.284], [2.187, 1.612, 17.198], [10.167, 5.203, 20.189], [10.046, 6.854, 16.307], [9.435, 8.448, 14.625], [7.496, 3.453, 21.284], [3.508, 6.929, 19.71], [8.604, 6.786, 17.66], [3.378, 0.026, 17.668], [10.167, 8.698, 20.2], [3.502, 10.452, 19.713], [3.503, 3.439, 19.704], [3.541, 5.186, 21.664], [10.168, 1.701, 20.196], [1.1, 1.701, 21.726], [1.098, 5.201, 21.722], [7.499, 10.45, 21.292], [8.203, 10.081, 14.078], [2.076, 6.844, 15.939], [0.78, 3.451, 19.905], [2.252, 10.446, 21.301], [6.352, 8.696, 21.715], [0.781, 10.448, 19.918], [8.885, 3.482, 17.598], [5.72, 8.731, 15.965], [6.346, 5.199, 21.713], [7.121, 7.778, 16.993], [8.788, 5.207, 21.654], [0.847, 5.197, 16.259], [6.016, 1.563, 15.89], [7.319, 2.38, 17.13], [7.896, 6.075, 14.667], [2.251, 6.942, 21.294], [0.706, 8.547, 16.01], [4.64, 8.633, 18.021], [4.911, 1.7, 20.193], [1.583, 8.976, 14.275], [6.349, 1.706, 21.717], [9.868, 1.732, 18.126], [9.785, 8.708, 18.022], [4.919, 8.694, 20.191], [0.895, 1.856, 15.401], [6.026, 10.45, 19.907], [9.99, 3.455, 15.914], [2.251, 3.447, 21.292], [6.033, 6.945, 19.893], [4.721, 3.095, 15.783], [10.474, 5.652, 14.278], [9.003, 4.314, 14.367], [6.495, 6.98, 13.629], [5.562, 10.044, 13.269], [3.207, 7.397, 14.416], [6.436, 5.896, 16.136], [3.351, 2.916, 14.347], [8.455, 10.027, 12.075], [0.956, 4.692, 12.988], [4.128, 9.206, 14.142], [2.158, 8.993, 17.341], [6.174, 3.855, 17.892]]}, "run_times": ["melt and quench of 2 cells with the learned potential PET-MAD, 64 runs (156 atoms): 1,979 to 5,468 s each on 4 vCPUs (AMD EPYC, Intel Xeon).", "r²SCAN relaxation, 126 runs (156 atoms): 79 to 797 s each on 16 vCPUs (AMD EPYC, Intel Xeon).", "HSE06 single point, 4 runs (156 atoms): 360 to 636 s each on 16 vCPUs (AMD EPYC, Intel Xeon)."]}